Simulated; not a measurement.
{"formula": "Ti2Fe3Ge2", "space_group": "R3m", "property": "magnetic ground state among collinear orders", "method": {"name": "r²SCAN", "program": "dft", "known_error": "On metals of V to Ni other than oxides and halides in our tests, it told rightly whether a magnet has a net moment or is an antiferromagnet in 82 of 96, made strong magnets' net moments 14% too large on average, and gave moments to 13 of 22 that have no magnetic order. Its competing phases and elements may have used any of our builds. Put on one zero, their energies agreed within 0.13 meV per atom in nine of ten, but about one magnetic run in fifty ended in another state."}, "notes": ["The moments are spins alone, and a site's is that within a sphere whose radius is about 0.4 of its atom's shortest bond.", "A label such as Ti1 counts that element's sites, in the structure's order.", "Moments that are too large can reverse the polarisation's sign, as they do in iron.", "r²SCAN puts the magnetic metals Cr, Fe and Co too low in energy beside many of their compounds, so one that has been made can seem unstable, most of all where that element is among its competing phases.", "In our tests r²SCAN made most magnetic metals' net moments too large, a few by over half. A weak moment can be several times too large, and even a large one may not be real."], "caution": "Some of these results are doubtful; see the notes after them.", "structure": {"cell": {"a": 4.077, "c": 19.549}, "sites": [["Ti", "3a", 0, 0, 0], ["Ti", "3a", 0, 0, 0.4841], ["Fe", "3a", 0, 0, 0.1236], ["Fe", "3a", 0, 0, 0.6141], ["Fe", "3a", 0, 0, 0.8714], ["Ge", "3a", 0, 0, 0.2468], ["Ge", "3a", 0, 0, 0.741]], "relaxed_in": "r²SCAN", "starting_structure": "a calculated one from the Open Quantum Materials Database"}, "values": {"magnetic_order": "ferromagnetic", "kind_of_order_is_decided_in_this_method": false, "net_moment_μB_per_formula_unit": 1.94, "magnetisation_T": 0.24, "site_moments_μB": {"Ti1": -0.41, "Ti2": -0.24, "Fe1": -0.15, "Fe2": 1.49, "Fe3": 1.61}, "spin_polarisation_at_fermi_level_percent": -78, "list_of_orders": [{"order": "parallel spins", "energy_meV_per_magnetic_atom": 0}, {"order": "spins opposed in none of the Fe2–Fe3 pairs at 2.78 Å, none of the Fe1–Fe3 pairs at 2.84 Å and all of the Fe1–Fe2 pairs at 4.17 Å", "energy_meV_per_magnetic_atom": 4.0}, {"order": "spins opposed in 1/3 of the Fe2–Fe3 pairs at 2.78 Å, 1/3 of the Fe1–Fe3 pairs at 2.84 Å and 2/3 of the Fe1–Fe2 pairs at 4.17 Å (0.7 to 2.1 μB on Fe)", "energy_meV_per_magnetic_atom": 41}, {"order": "spins opposed in all of the Fe2–Fe3 pairs at 2.78 Å", "energy_meV_per_magnetic_atom": 52}]}, "ground_state": {"method": "r²SCAN", "program": "dft", "energy_above_hull_meV_per_atom": 190}, "notes_on_the_results": {"notes": ["By their coarse meshes of k-points, the list's energies can be several meV off.", "The polarisation is averaged over about 0.1 eV, and is negative since it favours the minority spin.", "The magnetic order is undecided, since the lowest states are too close to rank with confidence. One of them has opposed spins and no net moment, and the values are for another. The opposed moments on Ti are too small to count in the order's name, and over 0.5 μB they would make it ferrimagnetic.", "This is the lowest state found from 24 collinear starts. The list's distances and energies, per magnetic atom, are from rougher runs with fewer k-points, on the structure relaxed from parallel spins. With the two compared states relaxed and with the full k-points, the best other state (spins opposed in 2/3 of the Fe2–Fe3 pairs at 2.78 Å, 1/3 of Fe1–Fe3 at 2.84 Å and 1/3 of Fe1–Fe2 at 4.17 Å) lies 2.8 meV per magnetic atom higher. The list leaves out further states, from +46 up. The atoms that count as magnetic here are 2/3 of the Fe.", "The best other state has relaxed into a structure that differs from the ground state's by a strain of up to 2.2% and shifts of up to 0.09 Å. A start with parallel spins that is relaxed from there reaches no clearly lower form."]}}